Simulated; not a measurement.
{"formula": "Sr2Pd4P3", "space_group": "I-4m2", "property": "optical response and colour of a metal", "method": {"name": "r²SCAN", "program": "dft", "known_error": "In our tests on 21 metals, its reflectance near 633 nm missed the measured one by 4 percentage points in the median, but by 19 to 28 in copper, TiN and AuAl₂, and in an earlier test by 38 in VN."}, "notes": ["The spectrum is that of independent particles, without local fields or spin–orbit coupling. The free electrons' damping isn't calculated, but taken as 0.1 eV. The transitions between bands are smeared by 0.1 eV, and their lifetimes, which would smooth peaks and dips, are left out.", "A reflectance is a flat surface's at normal incidence, and the colour is that of its mirror reflection in daylight. They and ε are means over polarisations. The film is free-standing and has that mean ε, and the sunlight is AM1.5G. The sphere is far smaller than the wavelength, and a value for a range is a mean over photon energy. The dip is the lowest clear local minimum from 390 to 750 nm, and its place is only rough.", "The lowest plasmon is taken as the first energy at which ε₁ rises through zero with an ε₂ under 2, or under 5 if that zero is sharp. The strongest peak of energy loss can lie far higher. Over 8 eV ε₁ often grazes zero, so the plasmon can be many eV wide, and another zero could have counted. Its energy hasn't been tested against measurement."], "structure": {"cell": {"a": 4.22, "c": 19.248}, "sites": [["Sr", "4e", 0, 0, 0.1286], ["Pd", "4e", 0, 0, 0.3032], ["Pd", "4f", 0, 0.5, 0.4996], ["P", "2c", 0, 0.5, 0.25], ["P", "4e", 0, 0, 0.4286]], "relaxed_in": "r²SCAN", "starting_structure": "a calculated one, made by putting other elements into a structure from the Materials Project or the Crystallography Open Database and relaxing it with the learned potential PET-OMat"}, "values": {"unscreened_plasma_energy_of_free_electrons_eV": 3.33, "least_unscreened_plasma_energy_over_polarisations_eV": 1.96, "polarisation_of_plasmon_and_onset": "across c", "lowest_plasmon_eV": 14.2, "interband_onset_eV": null, "reflectance_percent": {"450 nm": 35, "550 nm": 40, "633 nm": 49, "650 nm": 49}, "permittivity_at_633_nm": {"ε1": -1.7, "ε2": 14}, "dip_in_reflectance": {"wavelength_nm": 460, "reflectance_percent": 35}, "interband_ε2": {"0.5 eV": 22, "0.75 eV": 28, "1 eV": 25, "1.25 eV": 16, "1.5 eV": 16, "2 eV": 13, "3 eV": 9.8, "5 eV": 4.8}, "plasmonic_quality_−ε1/ε2_at_633_nm": 0.12, "colour_CIELAB": {"L*": 71, "a*": 5, "b*": 7, "C*": 9}, "sunlight_absorbed_by_an_opaque_piece_percent": 50, "daylight_through_a_10_nm_film_percent": 39, "width_of_hyperbolic_range_eV": 0.0, "absorption_of_a_small_sphere_in_water_um2_per_um3": {"400 to 700 nm": 21, "700 to 1350 nm": 8.1}, "mean_interband_ε2_from_800_to_2500_nm": 22}, "ground_state": {"method": "r²SCAN", "program": "dft", "energy_above_hull_meV_per_atom": 0, "magnetic_order": "none"}, "notes_on_the_results": {"notes": ["The free electrons' plasma energy is 3.33 eV (3.8 across c and 2.0 along c). The plasmon is given for light polarised across c, where the crystal conducts best. That polarisation's ε₁ first rises through zero at 1.43 eV, but with an ε₂ of 11 that is too damped to count as a plasmon. The lowest zero that is sharp, or has little loss, is the plasmon at 14.20 eV.", "Up to 8 eV, the mean ε₂ of the transitions between bands has a local peak of 31 at 0.8 eV. For light polarised across c, the ε₂ of the transitions between bands is already over 1 at 0.3 eV, the lowest energy that is looked at, so no onset is given. A clear window, in which it stays under 1 just above the plasmon, is looked for only where the plasmon lies under 5 eV.", "At 633 nm, by axis, ε is −0.67 + 10i across c and −3.6 + 22i along c. Depending on the polarisation, it reflects 44% across c and 58% along c, a contrast of 14 points.", "Between 0.5 and 5 eV, a small sphere of it in water absorbs with its most prominent peak at 3.88 eV, where its cross-section for each volume is 46 μm² per μm³ and ε is 0.36 + 5.4i for the polarisation that absorbs most. By 5 eV that cross-section has risen further, to 57. The sphere's plasmon needs ε₁ near −3.5 and a small ε₂.", "From 0.3 eV, the lowest energy that is looked at, to 1.42 eV, ε₁ is negative for one polarisation and positive for another, and that is the widest of several such stretches. But to count as hyperbolic it has to be larger in size than ε₂ in both, and no such range is 0.05 eV wide. Within that stretch it comes nearest at 0.46 eV, where ε is −43 + 42i across c and 16 + 16i along c."]}, "run_times": {"this_property": ["r²SCAN single point with independent-particle optics (9 atoms, 400 k-points, 80 empty bands, k·p interpolation between the k-points): 15 min on 4 vCPUs (AMD EPYC)."]}}